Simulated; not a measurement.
{"formula": "BiSiF7", "space_group": "P2_1", "property": "large polarons", "method": {"name": "r²SCAN, by Fröhlich's model and Feynman's solution of it, from the band masses, the Born charges and the vibrations at Γ", "program": "dft", "known_error": "In our tests on six simple semiconductors and halides, the electrons' coupling lay within 20% of the value that follows from measurements in five (listed by Devreese, arXiv:cond-mat/0004497) and was half of it in CuCl (whose measured phonon we took from memory), and holes, edges of d or f bands and compounds of Pb, Bi or Po weren't tested."}, "notes": ["Spin–orbit coupling is left out. Where an edge is made of the levels of Bi, other than s levels, it can change that carrier's mass severalfold, and the other values change with the mass.", "Masses are in electron masses, at the polar phonons' energy from each band edge, and α is the Fröhlich coupling. The model leaves out short-range forces, which can trap a carrier whatever its α.", "Here k is in the reciprocal vectors of the cell that is given.", "The remaining notes are on the crystal's structure and ground state.", "Without spin–orbit coupling, the gap in r²SCAN of a compound of Pb, Bi or Po can be far wider than the real one, as it is in PbTe and Bi₂Te₃.", "With spin–orbit coupling a gap in r²SCAN is usually too narrow, so it needn't be nearer the real one than the gap without."], "caution": "Some of these results are doubtful; see the notes after them.", "structure": {"cell": {"a": 5.915, "b": 5.185, "c": 7.864, "beta": 100.4}, "sites": [["Bi", "2a", 0.1689, 0, 0.1841], ["Si", "2a", 0.2996, 0.0233, 0.7174], ["F", "2a", 0.0681, 0.8357, 0.7176], ["F", "2a", 0.1031, 0.6301, 0.0387], ["F", "2a", 0.127, 0.2921, 0.7105], ["F", "2a", 0.2535, 0.0156, 0.5013], ["F", "2a", 0.3488, 0.0452, 0.9386], ["F", "2a", 0.4739, 0.7227, 0.2852], ["F", "2a", 0.4752, 0.7674, 0.732]], "relaxed_in": "r²SCAN", "starting_structure": "a guess, made by putting other elements into another crystal's structure, and relaxing or resizing it with learned potentials"}, "values": {"electron_frohlich_coupling": 6.3, "electron_polaron_binding_meV": null, "electron_polaron_mass_m_e": null, "hole_frohlich_coupling": 9.42, "hole_polaron_binding_meV": null, "hole_polaron_mass_m_e": null, "mean_longitudinal_polar_phonon_meV": 51}, "ground_state": {"method": "r²SCAN", "program": "dft", "energy_above_hull_meV_per_atom": 0, "magnetic_order": "none"}, "notes_on_the_results": {"notes": ["ε∞ is 2.42 and ε₀ is 11.0, and 1/ε∞ − 1/ε₀, as a mean over directions, is 0.323. The longitudinal polar modes that screen most lie between 23 and 102 meV. One mean stands for them only roughly.", "Electrons, at the zone-boundary point k = (0, 0.5, 0.5): the conductivity mass is 1.3, and α uses ⟨√m⟩² = 1.3, over 2 bands. Summed over the polar modes, α is 6.30, and with a mean phonon of 51 meV the length √(ħ/2mω) is 7.6 Å. The polaron is bound by 364 meV, and its mass is 13. The bands' mixing, which is left out, would make the polaron heavier. By direction and band, the masses run from about 0.75 to 2.3 or more, so one mass stands for them only roughly. The polaron's binding and mass count as no value, since so strongly coupled a carrier may well trap itself and hop, which a large polaron's model doesn't describe.", "Holes, at a point near k = (0.13, 0, −0.09): the conductivity mass is 2.4, and α uses ⟨√m⟩² = 2.9. Summed over the polar modes, α is 9.42, and with a mean phonon of 51 meV the length √(ħ/2mω) is 5.1 Å. The polaron is bound by 630 meV, and its mass is 690. With the band's anisotropy, the coupling is taken to add to the polaron's mass as α = 12.08 would in a round band. By direction and band, the masses run from about 1.1 to 11 or more, so one mass stands for them only roughly. The polaron's binding and mass count as no value, since so strongly coupled a carrier may well trap itself and hop, which a large polaron's model doesn't describe."]}, "run_times": {"this_property": ["r²SCAN DFPT Γ-point phonons, permittivity and Born charges with their ground state (18 atoms, 48 k-points, further k-points of its own for the field's response): 45 s on 16 vCPUs (AMD EPYC).", "r²SCAN single point with band energies, 2 runs (18 atoms, 48 k-points): 16 s (bands at 105 k-points) and 18 s (bands at 197 k-points) on 16 vCPUs (AMD EPYC).", "r²SCAN single point with band energies (18 atoms, 48 k-points, bands at 1 k-point): 13 s on 4 vCPUs (Intel Xeon).", "Together these used 22 vCPU-minutes."]}}